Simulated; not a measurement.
{"formula": "Mg3BN3", "space_group": "P6_3/mmc", "property": "elastic stiffness", "method": {"name": "r²SCAN, from the stresses under strains of about 1% with the atoms relaxed, at 0 K", "program": "dft", "known_error": "In our tests of r²SCAN on semiconductors and insulators without moments, the bulk modulus was typically 6% from the measured one (167 crystals), and the shear modulus 4%, mostly too high (57)."}, "notes": ["The constants are the independent ones, in Voigt's notation, with x along a and y in the plane of a and b.", "The first three moduli are a polycrystal's, as Hill's means of Reuss's and Voigt's bounds, and they give the sound speeds and the Debye temperature. The hydrostatic bulk modulus is a single crystal's, in the limit of zero pressure. The minimum conductivity is Cahill's estimate of what vibrations alone would carry in the same solid fully disordered, at high temperature, and isn't the crystal's.", "An elastically stable crystal can still have unstable vibrations.", "The remaining notes are on the crystal's structure and ground state.", "The gap in r²SCAN is typically 20 to 30% too narrow, by our tests."], "caution": "The crystal's structure or ground state is in some doubt; see the notes after the results.", "values": {"bulk_modulus_GPa": 108, "shear_modulus_GPa": 41.4, "young_modulus_GPa": 110, "poisson_ratio": 0.33, "elastically_stable": true, "elastic_constants_GPa": {"C11": 166, "C12": 87.9, "C13": 57.9, "C33": 239, "C44": 30.2}, "density_g_per_cm3": 2.41, "hydrostatic_bulk_modulus_GPa": 108, "bulk_modulus_bounds_GPa": [108, 109], "shear_modulus_bounds_GPa": [38.6, 44.3], "universal_anisotropy_index": 0.75, "bulk_over_shear_modulus": 2.61, "young_moduli_along_x_y_z_GPa": [116, 116, 212], "linear_compressibilities_along_x_y_z_per_TPa": [3.36, 3.36, 2.56], "longitudinal_sound_speed_km_per_s": 8.23, "transverse_sound_speed_km_per_s": 4.15, "mean_sound_speed_km_per_s": 4.65, "debye_temperature_K": 598, "minimum_lattice_thermal_conductivity_W_per_m_K": 1.7}, "measured": ["Measured: density 2.39 g/cm³ (hexagonal, Mg3BN3(I), low-pressure phase).", "Measured: density 2.4 g/cm³ (hexagonal, Mg3BN3(I), low-pressure phase, calculated from lattice parameters)."], "structure": {"cell": {"a": 3.535, "c": 16.005}, "sites": [["Mg", "2b", 0, 0, 0.25], ["Mg", "4f", "1/3", "2/3", 0.1227], ["B", "2a", 0, 0, 0], ["N", "2c", "1/3", "2/3", 0.25], ["N", "4e", 0, 0, 0.0837]], "relaxed_in": "r²SCAN", "starting_structure": "a measured one from the Crystallography Open Database"}, "ground_state": {"method": "r²SCAN", "program": "dft", "energy_above_hull_meV_per_atom": 16, "magnetic_order": "none"}, "notes_on_the_results": {"notes": ["The remaining notes are on the crystal's structure and ground state.", "Only estimates put some other structures of this formula higher, so one may still be lower. They rest partly on a stored DFT result in the DFT code's r²SCAN+rVV10, shifted by a fit to the scale of the DFT code's r²SCAN, and partly on a structure that a learned potential relaxed, and DFT didn't."]}, "run_times": {"this_property": ["r²SCAN relaxation in a fixed cell for the elastic constants, 3 runs (14 atoms, 128 k-points): from 4 s (1 step) to 11 s (4 steps) on 4 vCPUs (AMD EPYC), summing to 26 s.", "r²SCAN relaxation in a fixed cell for the elastic constants, 2 runs (14 atoms, 128 k-points): 15 s (4 steps) and 18 s (6 steps) on 16 vCPUs.", "Together these used 11 vCPU-minutes."]}}